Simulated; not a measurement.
{"formula": "Sc6Co2Ni", "space_group": "Immm", "property": "orbital make-up of the electronic states", "method": {"name": "r²SCAN, with Löwdin's projections of the states", "program": "our DFT code", "known_error": "In our tests on 61 crystals, our DFT code and VASP agreed within 0.05 eV on a centre and 1 point on a share nine times in ten, but another choice of orbitals often changes a share by 10 to 60% of itself, and typically moves a centre by 0.1 eV, or by 0.3 for an early metal's d and 0.7 for a metal's p."}, "notes": ["Our DFT code projects the states on free atoms' orbitals, made orthogonal by Löwdin's method, and our own script averages over energy, so counts and shares are approximate.", "A shell's centre is the mean energy of the middle 80% of its filled states, over all its element's atoms, and its marks are the means around their 10% and 90% points. Its count includes its share of the bonds, so a formally empty shell has one too.", "Energies are from the Fermi level, and states are counted down to −12 eV, or −17 for Sc 3d. A shell may have gaps between its marks, so its centre is a mean and needn't be a level. Weight in a distant band can pull a mark far out, and the centre too.", "Densities of states are of both spins, and are converged to about 5%, except beside narrow peaks and in dips. Those at the Fermi level are averaged over about 0.1 eV, so beside a steep edge they take in its tail.", "The rest of the states lies in shells that aren't named, such as most elements' outer s, or in no orbital, as between the atoms. Most metals' empty p shells aren't projected on, so their neighbours' counts and shares take in part of that weight.", "The d shell of Sc is wide enough to take in part of the neighbours' states, so its weight in the filled states and at the Fermi level can be too high.", "The remaining notes are on the crystal's structure and ground state.", "r²SCAN puts the magnetic metals Cr, Fe and Co too low in energy beside many of their compounds, so one that has been made can seem unstable, most of all where that element is among its competing phases."], "caution": "The crystal's structure or ground state is in some doubt; see the notes after the results.", "structure": {"cell": {"a": 8.61, "b": 8.758, "c": 8.872}, "sites": [["Sc", "8l", 0, 0.1946, 0.1717], ["Sc", "8m", 0.3105, 0, 0.2537], ["Sc", "8n", 0.3224, 0.2654, 0], ["Co", "4e", 0.16, 0, 0], ["Co", "4i", 0, 0, 0.38], ["Ni", "2b", 0, 0.5, 0.5], ["Ni", "2d", 0.5, 0, 0.5]], "relaxed_in": "r²SCAN", "starting_structure": "a calculated one from the Alexandria database"}, "values": {"filled_shells": {"Sc 3d": {"electrons_per_atom": 1.9, "centre_eV": -1.46, "lower_mark_eV": -3.0, "upper_mark_eV": -0.2}, "Co 3d": {"electrons_per_atom": 8.0, "centre_eV": -1.81, "lower_mark_eV": -2.9, "upper_mark_eV": -0.8}, "Ni 3d": {"electrons_per_atom": 8.8, "centre_eV": -1.97, "lower_mark_eV": -2.6, "upper_mark_eV": -1.3}}, "states_at_the_fermi_level_per_eV_per_atom": 0.74, "mean_states_per_eV_per_atom_in_ranges_from_the_fermi_level": {"−1.5 to 0 eV": 1.07, "−0.3 to 0 eV": 0.93, "0 to 0.3 eV": 0.85, "0 to 1.5 eV": 1.11}, "shares_at_the_fermi_level_percent": {"Sc 3d": 63, "Co 3d": 14, "Ni 3d": 4, "the rest": 19}, "states_at_the_fermi_level_per_eV_per_atom_of_its_element": {"Sc 3d": 0.7, "Co 3d": 0.45, "Ni 3d": 0.23}}, "ground_state": {"method": "r²SCAN", "program": "our DFT code", "energy_above_hull_meV_per_atom": 59, "magnetic_order": "antiferromagnetic"}, "notes_on_the_results": {"notes": ["Within 1.5 eV of the Fermi level the density of states, per eV and atom and averaged over about 0.1 eV, is highest (1.89) at the lower end of that range. Within 1.5 eV of the Fermi level it is lowest (0.73) at +0.05 eV.", "The remaining notes are on the crystal's structure and ground state.", "DFT often gives a metal weak moments that the real one lacks, so this one's may not be real."]}, "run_times": {"this_property": ["Our DFT code, r²SCAN single point with density of states, with its SCF unconverged (36 atoms, 4×4×4 k-mesh, 8×8×8 k-mesh for the density of states, spin-polarised): 8.3 min on 16 vCPUs (Intel Xeon).", "Our DFT code, r²SCAN single point with density of states (36 atoms, 4×4×4 k-mesh, 8×8×8 k-mesh for the density of states, spin-polarised): 7.6 min on 32 vCPUs (AMD EPYC).", "Together these used 6.3 vCPU-hours."]}}